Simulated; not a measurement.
{"formula": "Sc2IrPtGa4", "space_group": "Amm2", "property": "plasma frequency and Fermi velocity", "method": {"name": "r²SCAN", "program": "The DFT code and BoltzTraP2 26.3.1", "known_error": "In our tests on 28 metals, its plasma frequencies missed the measured ones by 13% in the median and were mostly too high, most of all in the magnets Fe and FeSn, at 1.7 and 2.6 times the measured."}, "notes": ["BoltzTraP2 interpolated the bands from 684 irreducible k-points. The sums over the Fermi surface are at 300 K, without spin–orbit coupling. The plasma frequency is Drude's, unscreened. All electrons are taken to have one mean free path λ, which isn't calculated. Correlations that make electrons heavier are left out."], "values": {"plasma_frequency_eV": 4.43, "rms_fermi_velocity_1e5_m_per_s": 5.08, "resistivity_times_mean_free_path_1e-16_ohm_m2": 13.6, "lowest_plasma_frequency_eV": 3.84, "highest_plasma_frequency_eV": 5.13, "resistivity_times_mean_free_path_along_best_axis_1e-16_ohm_m2": 10.3, "resistivity_times_mean_free_path_along_worst_axis_1e-16_ohm_m2": 17.8}, "structure": {"cell": {"a": 6.586, "b": 4.2, "c": 9.714}, "sites": [["Sc", "2a", 0, 0, 0], ["Sc", "2b", 0.5, 0, 0.167], ["Ir", "2a", 0, 0, 0.2878], ["Pt", "2b", 0.5, 0, 0.879], ["Ga", "4c", 0.1989, 0, 0.7133], ["Ga", "4c", 0.2985, 0, 0.4522]], "relaxed_in": "r²SCAN", "starting_structure": "a calculated one from the Open Quantum Materials Database"}, "ground_state": {"method": "r²SCAN", "program": "dft", "energy_above_hull_meV_per_atom": 12, "magnetic_order": "none"}, "notes_on_the_results": {"notes": ["The plasma frequency is 5.13 eV along b, 4.21 along c and 3.84 along a, with a root mean square of 4.43. On their own k-mesh, these sums have 0.49 states per eV and atom at the Fermi level.", "The resistivity times λ is 10.3 × 10⁻¹⁶ Ω m² along b, 15.0 along c and 17.8 along a, with a harmonic mean of 13.6."]}, "run_times": {"this_property": ["r²SCAN single point with band energies (8 atoms, 320 k-points, bands at 108 k-points): 26 s on 4 vCPUs (AMD EPYC).", "r²SCAN single point with band energies, 4 runs (8 atoms, 320 k-points): from 13 s (bands at 264 k-points) to 24 s (bands at 684 k-points) on 16 vCPUs (AMD EPYC), summing to 74 s.", "BoltzTraP2, band interpolation and Boltzmann transport, 3 runs (8 atoms, 6 bands): from 6 s (264 irreducible k-points) to 9 s (684 irreducible k-points) on 4 vCPUs (AMD EPYC), summing to 22 s.", "Together these used 23 vCPU-minutes."]}}